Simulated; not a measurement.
{"formula": "K4SiO4", "space_group": "P2_1/c", "property": "Seebeck coefficient against doping and temperature", "of": {"carriers": "holes"}, "method": {"name": "Boltzmann equation at a constant relaxation time, on HSE06's bands with spin–orbit coupling, as our own script fitted them to its levels and r²SCAN's", "program": "The DFT code and BoltzTraP2 26.3.1", "known_error": "In our only tests with gaps over 1 eV in r²SCAN, on three oxides and TiCoSb, whose gaps reach 2.2 eV, it fell short of all 14 measured coefficients, typically by a third. Our checks add no k-points between the lines that a note describes, so a value can occasionally be off by several times what they show, above all where many bands cross near an edge, as in a supercell."}, "notes": ["Each mass is that of one parabolic band with as many holes and the same conductivity or Seebeck coefficient.", "The values without an axis are for grains of all orientations side by side. In so low a symmetry the axes are the conductivity's principal ones, which are found anew at each doping and temperature.", "While one sign of carrier conducts, the coefficient depends on how the relaxation time changes with energy, and not on its length. The second set of values has scattering in proportion to the density of states, which in doped crystals missed measurements by more, nearly always falling short, and sometimes had the wrong sign.", "Doping only moves the Fermi level in the static crystal's bands, which is crude at 10²¹ per cm³. Phonon drag and polarons are left out, and whether the crystal can be so doped or so heated isn't calculated.", "The remaining notes are on the crystal's structure and ground state.", "The gap in r²SCAN is typically 20 to 30% too narrow, by our tests."], "caution": "Some of these results are doubtful; see the notes after them.", "structure": {"cell": {"a": 10.34, "b": 6.404, "c": 10.288, "beta": 112.56}, "sites": [["K", "4e", 0.065, 0.0894, 0.2008], ["K", "4e", 0.1582, 0.6112, 0.0801], ["K", "4e", 0.3699, 0.6701, 0.8894], ["K", "4e", 0.4251, 0.1885, 0.7947], ["Si", "4e", 0.2406, 0.131, 0.9885], ["O", "4e", 0.0887, 0.2325, 0.9709], ["O", "4e", 0.219, 0.4995, 0.3434], ["O", "4e", 0.3028, 0.5244, 0.6281], ["O", "4e", 0.3538, 0.1755, 0.5104]], "relaxed_in": "r²SCAN", "starting_structure": "a measured one from the Crystallography Open Database"}, "values": {"net_doping_per_cm3": [1e+18, 1e+19, 1e+20, 1e+21], "seebeck_coefficient_microvolt_per_K": {"300 K": [776, 578, 380, 180], "600 K": [830, 632, 433, 234], "900 K": [858, 660, 462, 262]}, "seebeck_coefficient_with_scattering_by_density_of_states_microvolt_per_K": {"300 K": [762, 564, 365, 161], "600 K": [815, 616, 418, 218], "900 K": [847, 649, 450, 251]}, "seebeck_coefficient_by_axis_microvolt_per_K": {"best conducting": {"300 K": [769, 571, 372, 170], "600 K": [818, 619, 420, 220], "900 K": [844, 646, 447, 247]}, "second": {"300 K": [792, 593, 396, null], "600 K": [873, 675, 476, 278], "900 K": [902, 703, 505, 306]}, "third": {"300 K": [824, 626, 427, null], "600 K": [862, 664, 465, 267], "900 K": [null, null, null, null]}}, "conductivity_over_relaxation_time_1e18_per_ohm_m_s": {"300 K": [0.0013, 0.013, 0.13, 1.2], "600 K": [0.00068, 0.0068, 0.067, 0.62], "900 K": [0.00044, 0.0044, 0.043, 0.41]}, "conductivity_over_relaxation_time_by_axis_1e18_per_ohm_m_s": {"best conducting": {"300 K": [0.0033, 0.033, 0.32, 2.8], "600 K": [0.0015, 0.015, 0.15, 1.4], "900 K": [0.00092, 0.0091, 0.091, 0.85]}, "second": {"300 K": [0.0004, 0.004, 0.04, 0.36], "600 K": [0.00026, 0.0026, 0.026, 0.25], "900 K": [0.00021, 0.0021, 0.021, 0.2]}, "third": {"300 K": [0.00036, 0.0036, 0.036, 0.35], "600 K": [0.00025, 0.0025, 0.025, 0.24], "900 K": [null, null, null, null]}}, "fermi_level_below_the_valence_band_top_eV": {"300 K": [-0.2, -0.14, -0.08, -0.01], "600 K": [-0.44, -0.32, -0.2, -0.08], "900 K": [-0.69, -0.52, -0.34, -0.15]}, "conductivity_mass_in_electron_masses": {"300 K": [21, 21, 21, 24], "600 K": [42, 42, 42, 45], "900 K": [65, 65, 65, 69]}, "seebeck_mass_in_electron_masses": {"300 K": [9.0, 8.9, 8.9, 8.0], "600 K": [6.8, 6.8, 6.8, 6.4], "900 K": [5.6, 5.6, 5.6, 5.4]}, "highest_power_factor_over_relaxation_time_1e10_W_per_m_K2_s": {"300 K": 3.8, "600 K": 3.4, "900 K": 2.8}, "doping_at_that_power_factor_per_cm3": {"300 K": 8e+20, "600 K": 1e+21, "900 K": 1e+21}, "seebeck_coefficient_at_that_power_factor_microvolt_per_K": {"300 K": 196, "600 K": 234, "900 K": 262}, "gap_of_these_bands_eV": 4.65}, "ground_state": {"method": "r²SCAN", "program": "dft", "energy_above_hull_meV_per_atom": 0, "magnetic_order": "none"}, "notes_on_the_results": {"notes": ["The holes are so heavy that they may hop rather than move in bands, which the calculation assumes.", "The bands are r²SCAN's, corrected by a fit to HSE06's own levels at 34 k-points. Near the edges the fit misses a point that is left out of it by about 2 meV, on average.", "The bands have a gap of 4.65 eV, against a gap of 3.67 eV in r²SCAN with spin–orbit coupling.", "Within 0.3 eV of their top, the valence bands have maxima at the zone-boundary point k = (0.5, 0.5, 0) (one valley, shared by 2 bands), at the zone-boundary point k = (0, 0.5, 0) (one valley, shared by 2 bands, 0.05 eV lower), at the zone-boundary point k = (0, 0.5, 0.5) (one valley, shared by 2 bands, 0.10 eV lower), at the zone-boundary point k = (0.5, 0.5, −0.5) (one valley, shared by 2 bands, 0.15 eV lower) and further off at other points. Here k is in the reciprocal axes of the conventional cell. Valleys with a barrier of under 15 meV between them count as one. Where two bands cross, the interpolation can make the crossing look like a valley.", "The sums count the calculated bands' states within 1.2 eV of the band edges, with BoltzTraP2's limit on the Fermi function's argument (fd._FD_XMAX) set to 60. For the second set, our script finds the mean squared velocity at each energy in bins of 0.005 meV, on up to eight randomly shifted k-meshes.", "BoltzTraP2 interpolated the bands from 237 k-points that symmetry leaves distinct, and misses further points near the edges by about 1 meV. The crystal's lattice planes lie up to 9.5 Å apart, so each k-point near a band edge was put on a line of 16 across the zone, at right angles to those planes. As a check, the sums were repeated with lines of half as many, and with a Fourier series that is smoother from one line to the next, each time with other random shifts. That changes the given tables of Seebeck coefficients and conductivities by 5% or less, with a coefficient's size taken as at least 86 μV/K and at most 500. Any that it changes by over 5%, or doesn't give, is null, as is an axis's coefficient wherever its conductivity is. So is any mass or power factor that rests on one, or itself changes by over 10%, or whose best doping isn't settled.", "The highest power factor is sought among the dopings of 10¹⁷ to 10²¹ per cm³ that give the coefficient the carriers' own sign, and leave the Fermi level within 0.5 eV of the gap. At 600 and 900 K it is still rising at one of those limits."]}, "run_times": {"this_property": ["r²SCAN+SOC single point with band energies, 5 runs (36 atoms, 18 k-points): from 29 s (bands at 4 k-points) to 80 s (bands at 26 k-points) on 16 vCPUs (Intel Xeon), summing to 4.9 min.", "Gaussian-process model of a hybrid's correction to the bands, 3 runs: 1 s each on 4 vCPUs (Intel Xeon), summing to 3 s.", "HSE06+SOC single point with band energies, 5 runs (36 atoms, 9 k-points, bands at 6 k-points, light settings): 1.8 to 2.9 min each on 32 vCPUs (Intel Xeon), summing to 12 min.", "r²SCAN+SOC single point with band energies, 3 runs (36 atoms, 18 k-points): from 1.9 min (bands at 60 k-points) to 3.4 min (bands at 61 k-points) on 16 vCPUs (Intel Xeon), summing to 8.2 min.", "BoltzTraP2, band interpolation and Boltzmann transport, 3 runs (36 atoms, 24 bands): from 24 s (237 irreducible k-points) to 28 s (141 irreducible k-points) on 4 vCPUs (AMD EPYC), summing to 77 s.", "BoltzTraP2, band interpolation and search for valleys (36 atoms, 24 bands, 61 irreducible k-points): 4 s on 4 vCPUs (AMD EPYC).", "Together these used 9.8 vCPU-hours."]}}